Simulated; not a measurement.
{"formula": "BiScWO6", "space_group": "P-31c", "property": "large polarons", "method": {"name": "r²SCAN, by Fröhlich's model and Feynman's solution of it, from the band masses, the Born charges and the vibrations at Γ", "program": "dft", "known_error": "In our tests on six simple semiconductors and halides, the electrons' coupling lay within 20% of the value that follows from measurements in five (listed by Devreese, arXiv:cond-mat/0004497) and was half of it in CuCl (whose measured phonon we took from memory), and holes, edges of d or f bands and compounds of Pb, Bi or Po weren't tested."}, "notes": ["The values leave out spin–orbit coupling.", "The remaining notes are on the crystal's structure and ground state.", "The gap in r²SCAN is typically 20 to 30% too narrow, by our tests.", "With spin–orbit coupling a gap in r²SCAN is usually too narrow, so it needn't be nearer the real one than the gap without."], "caution": "Some of these results are doubtful; see the notes after them.", "values": {"electron_frohlich_coupling": null, "electron_polaron_binding_meV": null, "electron_polaron_mass_m_e": null, "hole_frohlich_coupling": null, "hole_polaron_binding_meV": null, "hole_polaron_mass_m_e": null, "mean_longitudinal_polar_phonon_meV": null}, "structure": {"cell": {"a": 5.317, "c": 9.769}, "sites": [["Bi", "2b", 0, 0, 0], ["Sc", "2c", "1/3", "2/3", 0.25], ["W", "2d", "2/3", "1/3", 0.25], ["O", "12i", 0.0239, 0.377, 0.6402]], "relaxed_in": "r²SCAN", "starting_structure": "a calculated one from the Alexandria database"}, "ground_state": {"method": "r²SCAN", "program": "dft", "energy_above_hull_meV_per_atom": 41, "magnetic_order": "none"}, "notes_on_the_results": {"notes": ["A vibration at Γ is imaginary, at 80i cm⁻¹, so the crystal would distort. That vibration's kinetic energy is 40% Sc, 37% O and 19% Bi. The model can't be solved with that vibration. ε∞, which doesn't depend on the vibrations, is 5.84."]}, "run_times": {"this_property": ["r²SCAN DFPT Γ-point phonons, permittivity and Born charges with their ground state (18 atoms, 75 k-points, further k-points of its own for the field's response): 39 s on 16 vCPUs (AMD EPYC).", "r²SCAN single point with band energies, 2 runs (18 atoms, 48 k-points): 9 s (bands at 56 k-points) and 11 s (bands at 98 k-points) on 16 vCPUs (AMD EPYC).", "Together these used 16 vCPU-minutes."]}}